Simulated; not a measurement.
{"formula": "C8H12N8O5", "space_group": "P-1", "property": "Bader charges", "method": {"name": "r²SCAN+rVV10, with Bader's analysis of the density", "program": "our DFT code", "known_error": "In our tests on over 100 crystals, our DFT code's and VASP's mean charges of an element differed by 0.01 e in the median, and by about 0.3 e at most, in perchlorates, where our DFT code's match a calculation with all the electrons."}, "notes": ["Sites are numbered by element in the order of the structure's list, and are given only where an element's atoms differ by 0.05 e or more.", "A Bader charge is not an oxidation state: in a salt it's usually smaller, and in an alloy it also counts how the atoms share the space.", "Our own script averages the atoms' charges, and gives any maximum of the density on a bond between two like atoms of a non-metal or metalloid to those atoms.", "The remaining notes are on the crystal's structure and ground state.", "In a crystal of molecules, the gap in r²SCAN+rVV10 was typically 35 to 45% narrower than by G₀W₀ in our tests."], "values": {"mean_charges_e": {"C": 1.37, "H": 0.5, "O": -1.26, "N": -1.33}, "charges_of_unlike_sites_e": {"C1": 1.77, "C2": 1.81, "C3": 2.01, "C4": 0.43, "C5": 1.78, "C6": 1.68, "C7": 0.04, "C8": 1.42, "H1": 0.55, "H2": 0.53, "H3": 0.51, "H4": 0.5, "H5": 0.48, "H6": 0.62, "H7": 0.64, "H8": 0.52, "H9": 0.5, "H10": 0.54, "H11": 0.12, "H12": 0.51, "N1": -1.35, "N2": -1.4, "N3": -1.35, "N4": -1.3, "N5": -1.32, "N6": -1.28, "N7": -1.33, "N8": -1.34}, "mean_basin_volumes_Å3": {"C": 5.8, "H": 2.7, "O": 16.5, "N": 14.9}}, "structure": {"cell": {"a": 7.992, "b": 8.152, "c": 9.688, "alpha": 112.22, "beta": 99.64, "gamma": 97.64}, "sites": [["C", "2i", 0.0694, 0.195, 0.234], ["C", "2i", 0.1464, 0.8411, 0.4247], ["C", "2i", 0.2067, 0.7038, 0.0264], ["C", "2i", 0.2265, 0.8503, 0.2966], ["C", "2i", 0.2361, 0.4585, 0.4431], ["C", "2i", 0.2907, 0.3782, 0.2075], ["C", "2i", 0.3609, 0.9844, 0.3179], ["C", "2i", 0.4215, 0.9859, 0.1874], ["H", "2i", 0.0443, 0.2781, 0.4636], ["H", "2i", 0.0505, 0.6155, 0.1446], ["H", "2i", 0.0966, 0.0392, 0.9274], ["H", "2i", 0.1322, 0.9598, 0.7398], ["H", "2i", 0.1879, 0.5317, 0.6558], ["H", "2i", 0.2189, 0.3249, 0.7688], ["H", "2i", 0.3072, 0.1687, 0.6975], ["H", "2i", 0.3526, 0.6825, 0.642], ["H", "2i", 0.3572, 0.3359, 0.0036], ["H", "2i", 0.3811, 0.8457, 0.9546], ["H", "2i", 0.4202, 0.0912, 0.4302], ["H", "2i", 0.4854, 0.5257, 0.1653], ["O", "2i", 0.0088, 0.7218, 0.3827], ["O", "2i", 0.1416, 0.579, 0.8994], ["O", "2i", 0.2203, 0.9483, 0.5591], ["O", "2i", 0.3241, 0.2817, 0.7883], ["O", "2i", 0.4616, 0.8954, 0.8093], ["N", "2i", 0.0627, 0.9462, 0.8154], ["N", "2i", 0.1069, 0.3066, 0.3855], ["N", "2i", 0.1512, 0.7155, 0.1552], ["N", "2i", 0.162, 0.2258, 0.1413], ["N", "2i", 0.2608, 0.5647, 0.5905], ["N", "2i", 0.3303, 0.4987, 0.3557], ["N", "2i", 0.34, 0.8423, 0.049], ["N", "2i", 0.3862, 0.4138, 0.1184]], "relaxed_in": "r²SCAN+rVV10", "starting_structure": "a measured one from the Crystallography Open Database"}, "ground_state": {"method": "r²SCAN+rVV10", "program": "our DFT code", "energy_above_hull_meV_per_atom": 53, "magnetic_order": "none"}, "run_times": {"this_property": ["Our DFT code, r²SCAN+rVV10 single point with Bader charges (66 atoms, 80 k-points): 81 s on 16 vCPUs (Intel Xeon)."]}}